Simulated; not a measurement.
{"material": "TiSb₂ on InGaAs₂(001)", "family": "metallic compounds on III–V and II–VI semiconductors", "design": {"semiconductor": "InGaAs2", "face": "(001)", "contact": "TiSb2"}, "name": "TiSb₂ on InGaAs₂(001)", "semiconductor": "InGaAs2", "semiconductor_face": "(001)", "contact": "TiSb2", "contact_structure": "relaxed from COD 8100156", "contact_space_group": "I4/mcm", "spin": "none, so any magnetic order is left out", "terminating_element": null, "segregated_element": null, "method": "Periodic cells of alternating semiconductor and contact, each with two interfaces and its own orientation of the contact, which takes the strain. The learned potential PET-MAD chose each cell's endings and arrangement. Our DFT code then relaxed all but the semiconductor's middle in r²SCAN (PAW, 480 eV). A barrier joins r²SCAN's Fermi level to the bulk's HSE06 band edges through the electrostatic potential in that middle, with spin–orbit coupling in the valence edge. It and the interface energy are means of the cell's two interfaces. The interface energy is against the bulk semiconductor and the strained contact, whose strain energy is the learned potential's, at the chemical potentials given, which are in the middle of any range that is left free, and against the pure element for any added atoms. That with no reservoir has each cell at the potentials that favour it least, of those that the two crystals allow with the difference between the two mixed elements held as given. A relaxation has settled once its forces are under 0.12 eV/Å and the next step promises under 0.03 eV, or once they are under 0.35 eV/Å and two steps have gained under 0.03 eV.", "check_against_measurements": {"summary": "This method failed its comparison with measurements on such contacts. Against 47 published barriers of cleanly laid contacts on III–V crystals, nearly all pure metals and two on an antimony-covered face, it was 0.30 eV off (root mean square), and 0.19 eV too low on average. The difference between two contacts on one crystal was 0.22 eV off, which is worse than the 0.17 eV of predicting none, though the difference between two semiconductors under one metal did beat that. These compounds, the ordered alloys and interface energies are unchecked. So these values are this method's, and aren't known to be a real contact's.", "properties": {}}, "notes": ["arsenic's chemical potential is against its layers as r²SCAN relaxed them, which lie much further apart than in grey arsenic", "every interface is clean and at 0 K; the search lets the outer 3 to 4 Å of each crystal mix, which for a reactive metal can take up most or all of the contact, as that may be only 11 Å thick", "the search is short and can miss the lowest arrangement, and the barriers have no image lowering or band bending", "the k-mesh is shifted to leave out the zone's centre, so states at a band's very edge aren't sampled; a negative barrier means that the Fermi level lies in the band, and its size is rough", "VASP supplied the band edges' small steps from the k-mesh to the true extrema, and the spin–orbit shift", "the two mixed elements' chemical potentials differ as the energies of formation of InAs and GaAs do, or as nearly as the contact allows", "InGaAs₂ is an ordered crystal, which stands for the alloy with equal parts"], "caution": "Some of these results are doubtful; see the notes after them.", "electron_barrier_eV": -0.12, "hole_barrier_eV": 0.64, "hse06_band_gap_eV": 0.52, "interface_energy_J_per_m2": 0.72, "interface_energy_with_no_reservoir_J_per_m2": 1.13, "values_are": "means over the cells", "cells_without_a_result": 0, "barrier_standard_error_eV": 0.1, "barrier_standard_error_is": "from the 0.14 eV by which such a contact's cells usually scatter", "chemical_potentials_against_the_elements_eV": {"In": -0.36, "Ga": -0.49, "As": -0.36, "Ti": -0.63, "Sb": -0.32}, "cells": [{"contact_face": "(001)", "contact_strains_percent": [-1.9, -1.9], "area_angstrom2": 86.3, "formula": "As40Ga19In20Sb32Ti20", "electron_barrier_eV": -0.17, "hole_barrier_eV": 0.69, "interface_energy_J_per_m2": 0.79, "k_mesh": [4, 4, 1], "largest_force_eV_per_angstrom": 0.082, "relaxation_settled": true, "thickest_mixed_layer_angstrom": 0.0, "contact_atoms": 52, "contact_atoms_over_3.6_angstrom_from_the_semiconductors": 30, "structure_from_the_learned_potential": {"lattice_angstrom": [[4.154, 8.308, 0.0], [-8.308, 4.154, 0.0], [-2.896, 2.265, 36.489]], "species": ["Ti", "Ti", "Ti", "Ti", "Sb", "Sb", "Sb", "Sb", "Sb", "Sb", "Sb", "Sb", "Ti", "Ti", "Ti", "Ti", "As", "As", "Ti", "As", "As", "As", "In", "In", "In", "In", "In", "As", "As", "As", "As", "As", "Ga", "Ga", "Ga", "Ga", "Ga", "As", "As", "As", "As", "As", "In", "In", "In", "In", "In", "As", "As", "As", "As", "As", "Ga", "Ga", "Ga", "Ga", "Ga", "As", "As", "As", "As", "As", "In", "In", "In", "In", "In", "As", "As", "As", "As", "As", "Ga", "Ga", "Ga", "Ga", "Ga", "As", "As", "As", "As", "As", "In", "In", "In", "In", "In", "As", "As", "As", "As", "As", "Ga", "Ga", "Ga", "Ga", "Ti", "Ti", "Ti", "Sb", "Sb", "Sb", "Sb", "Sb", "Sb", "Sb", "Sb", "Ti", "Ti", "Ti", "Ti", "Sb", "Sb", "Sb", "Sb", "Sb", "Sb", "Sb", "Sb", "Ti", "Ti", "Ti", "Ti", "Sb", "Sb", "Sb", "Sb", "Sb", "Sb", "Sb", "Sb"], "cartesian_positions_angstrom": [[-3.083, 4.072, -16.17], [-7.247, 6.142, -16.155], [-0.975, 8.223, -16.123], [3.138, 6.188, -16.102], [-0.626, 3.85, -14.849], [-5.6, 4.315, -14.837], [-2.666, 10.101, -14.762], [-5.366, 7.816, -14.723], [0.646, 6.337, -14.665], [-2.792, 6.526, -14.632], [0.834, 9.927, -14.462], [3.406, 8.666, -14.311], [-3.176, 4.158, -13.237], [-0.956, 8.142, -13.183], [3.054, 6.027, -13.134], [1.13, 2.222, -13.146], [-2.947, 9.377, -12.147], [-1.091, 3.374, -12.08], [-4.097, 7.018, -12.18], [-5.466, 4.692, -12.023], [1.352, 7.78, -11.946], [2.064, 4.124, -11.607], [-1.538, 6.05, -10.989], [-2.14, 1.602, -10.414], [-2.031, 10.951, -10.222], [2.011, 6.17, -9.895], [-6.175, 6.296, -9.787], [-3.789, 6.303, -8.841], [-4.109, 2.092, -8.727], [-0.148, 1.99, -8.622], [-0.219, 6.159, -8.638], [-4.071, 10.474, -8.593], [-4.076, 4.224, -7.381], [-4.089, 8.289, -7.337], [-0.004, 0.008, -7.166], [-0.046, 4.12, -7.259], [-0.074, 8.302, -7.327], [-6.162, 4.168, -5.945], [2.099, 4.145, -5.976], [2.016, 8.304, -5.927], [-2.094, 4.147, -5.904], [-2.083, 8.316, -5.908], [-2.077, 10.385, -4.323], [-6.231, 6.231, -4.323], [2.077, 6.231, -4.323], [-2.077, 2.077, -4.323], [-2.077, 6.231, -4.323], [-4.154, 2.077, -2.726], [-4.154, 6.231, -2.726], [-4.154, 10.385, -2.726], [0.0, 2.077, -2.726], [0.0, 6.231, -2.726], [-4.154, 4.154, -1.363], [-4.154, 8.308, -1.363], [0.0, 0.0, -1.363], [0.0, 4.154, -1.363], [0.0, 8.308, -1.363], [-6.231, 4.154, 0.0], [2.077, 4.154, 0.0], [2.077, 8.308, 0.0], [-2.077, 4.154, 0.0], [-2.077, 8.308, 0.0], [-2.077, 10.385, 1.597], [-6.231, 6.231, 1.597], [2.077, 6.231, 1.597], [-2.077, 2.077, 1.597], [-2.077, 6.231, 1.597], [-4.154, 2.077, 3.195], [-4.154, 6.231, 3.195], [-4.154, 10.385, 3.195], [0.0, 2.077, 3.195], [0.0, 6.231, 3.195], [-4.154, 4.154, 4.557], [-4.154, 8.308, 4.557], [0.0, 0.0, 4.557], [0.0, 4.154, 4.557], [0.0, 8.308, 4.557], [-6.227, 4.039, 5.901], [2.057, 4.185, 5.909], [2.076, 8.396, 5.938], [-2.065, 4.201, 5.97], [-2.068, 8.226, 5.951], [-6.227, 6.168, 7.35], [1.94, 6.303, 7.47], [-1.953, 10.276, 7.547], [-2.126, 2.163, 7.597], [-1.939, 6.22, 7.666], [-4.187, 10.414, 9.04], [-4.232, 6.15, 9.042], [0.1, 2.014, 9.131], [0.027, 10.239, 9.329], [0.098, 6.403, 9.38], [-4.928, 8.3, 10.059], [0.737, 4.157, 10.117], [-5.069, 4.002, 10.231], [2.961, 8.515, 10.436], [-6.098, 6.186, 11.273], [0.333, 8.391, 11.27], [-3.783, 10.555, 11.518], [-1.499, 6.702, 12.665], [-4.07, 7.956, 12.671], [1.959, 6.507, 12.725], [-1.364, 10.206, 12.802], [-2.11, 1.798, 12.8], [0.633, 3.991, 12.818], [-7.861, 4.653, 12.894], [-4.286, 4.492, 12.86], [-1.811, 4.276, 14.216], [-5.964, 6.35, 14.285], [0.284, 8.377, 14.317], [-3.912, 10.456, 14.358], [0.025, 5.916, 15.812], [-6.195, 3.858, 15.804], [-2.211, 8.628, 15.79], [-0.156, 2.407, 15.826], [-3.656, 2.587, 15.818], [-5.749, 8.801, 15.84], [2.733, 8.172, 15.849], [-3.478, 6.105, 15.791], [0.24, 8.409, 17.331], [-5.972, 6.315, 17.313], [-3.877, 10.489, 17.338], [-1.824, 4.261, 17.332], [-4.126, 8.004, 18.772], [-2.07, 1.778, 18.831], [1.934, 6.57, 18.797], [-4.305, 4.466, 18.813], [-7.824, 4.661, 18.848], [-1.602, 6.736, 18.824], [-1.41, 10.263, 18.847], [0.663, 4.029, 18.795]]}, "structure_relaxed_in_r2scan": {"lattice_angstrom": [[4.154, 8.308, 0.0], [-8.308, 4.154, 0.0], [-2.925, 2.257, 36.347]], "species": ["Ti", "Ti", "Ti", "Ti", "Sb", "Sb", "Sb", "Sb", "Sb", "Sb", "Sb", "Sb", "Ti", "Ti", "Ti", "Ti", "As", "As", "Ti", "As", "As", "As", "In", "In", "In", "In", "In", "As", "As", "As", "As", "As", "Ga", "Ga", "Ga", "Ga", "Ga", "As", "As", "As", "As", "As", "In", "In", "In", "In", "In", "As", "As", "As", "As", "As", "Ga", "Ga", "Ga", "Ga", "Ga", "As", "As", "As", "As", "As", "In", "In", "In", "In", "In", "As", "As", "As", "As", "As", "Ga", "Ga", "Ga", "Ga", "Ga", "As", "As", "As", "As", "As", "In", "In", "In", "In", "In", "As", "As", "As", "As", "As", "Ga", "Ga", "Ga", "Ga", "Ti", "Ti", "Ti", "Sb", "Sb", "Sb", "Sb", "Sb", "Sb", "Sb", "Sb", "Ti", "Ti", "Ti", "Ti", "Sb", "Sb", "Sb", "Sb", "Sb", "Sb", "Sb", "Sb", "Ti", "Ti", "Ti", "Ti", "Sb", "Sb", "Sb", "Sb", "Sb", "Sb", "Sb", "Sb"], "cartesian_positions_angstrom": [[-3.048, 4.081, -16.159], [-7.229, 6.149, -16.144], [-0.963, 8.242, -16.143], [3.182, 6.19, -16.107], [-0.59, 3.87, -14.831], [-5.554, 4.339, -14.834], [-2.634, 10.108, -14.761], [-5.348, 7.831, -14.729], [0.682, 6.371, -14.653], [-2.756, 6.564, -14.643], [0.873, 9.966, -14.457], [3.452, 8.682, -14.349], [-3.115, 4.235, -13.205], [-0.887, 8.188, -13.193], [3.091, 6.073, -13.161], [1.21, 2.19, -13.114], [-2.943, 9.332, -12.155], [-1.067, 3.294, -12.102], [-4.156, 7.029, -12.182], [-5.427, 4.677, -12.028], [1.332, 7.794, -11.858], [2.02, 4.179, -11.618], [-1.539, 6.024, -11.083], [-2.161, 1.586, -10.375], [-2.031, 10.97, -10.267], [1.989, 6.154, -9.862], [-6.187, 6.352, -9.81], [-3.797, 6.291, -8.825], [-4.142, 2.089, -8.699], [-0.148, 1.986, -8.601], [-0.276, 6.152, -8.638], [-4.069, 10.448, -8.595], [-4.102, 4.225, -7.381], [-4.117, 8.276, -7.335], [-0.014, -0.016, -7.169], [-0.065, 4.118, -7.256], [-0.092, 8.296, -7.332], [-6.177, 4.165, -5.935], [2.078, 4.147, -5.964], [2.002, 8.3, -5.925], [-2.113, 4.145, -5.896], [-2.099, 8.315, -5.901], [-2.077, 10.385, -4.323], [-6.231, 6.231, -4.323], [2.077, 6.231, -4.323], [-2.077, 2.077, -4.323], [-2.077, 6.231, -4.323], [-4.154, 2.077, -2.726], [-4.154, 6.231, -2.726], [-4.154, 10.385, -2.726], [0.0, 2.077, -2.726], [0.0, 6.231, -2.726], [-4.154, 4.154, -1.363], [-4.154, 8.308, -1.363], [0.0, 0.0, -1.363], [0.0, 4.154, -1.363], [0.0, 8.308, -1.363], [-6.231, 4.154, 0.0], [2.077, 4.154, 0.0], [2.077, 8.308, 0.0], [-2.077, 4.154, 0.0], [-2.077, 8.308, 0.0], [-2.077, 10.385, 1.597], [-6.231, 6.231, 1.597], [2.077, 6.231, 1.597], [-2.077, 2.077, 1.597], [-2.077, 6.231, 1.597], [-4.154, 2.077, 3.195], [-4.154, 6.231, 3.195], [-4.154, 10.385, 3.195], [0.0, 2.077, 3.195], [0.0, 6.231, 3.195], [-4.154, 4.154, 4.557], [-4.154, 8.308, 4.557], [0.0, 0.0, 4.557], [0.0, 4.154, 4.557], [0.0, 8.308, 4.557], [-6.226, 4.029, 5.896], [2.062, 4.183, 5.914], [2.077, 8.404, 5.932], [-2.069, 4.207, 5.952], [-2.069, 8.224, 5.942], [-6.232, 6.153, 7.374], [1.934, 6.31, 7.486], [-1.951, 10.26, 7.561], [-2.136, 2.184, 7.607], [-1.933, 6.215, 7.683], [-4.179, 10.451, 9.032], [-4.222, 6.155, 9.051], [0.073, 1.988, 9.128], [0.018, 10.242, 9.337], [0.1, 6.394, 9.388], [-4.941, 8.318, 10.024], [0.738, 4.139, 10.115], [-5.119, 3.998, 10.238], [2.915, 8.503, 10.454], [-6.043, 6.208, 11.328], [0.296, 8.389, 11.325], [-3.766, 10.546, 11.539], [-1.516, 6.685, 12.676], [-4.076, 7.981, 12.694], [1.962, 6.524, 12.73], [-1.366, 10.21, 12.81], [-2.119, 1.81, 12.812], [0.633, 3.987, 12.801], [-7.847, 4.651, 12.845], [-4.271, 4.508, 12.847], [-1.802, 4.276, 14.199], [-5.973, 6.35, 14.297], [0.282, 8.38, 14.342], [-3.901, 10.477, 14.352], [0.014, 5.927, 15.785], [-6.199, 3.869, 15.774], [-2.214, 8.641, 15.772], [-0.148, 2.421, 15.79], [-3.647, 2.578, 15.792], [-5.739, 8.809, 15.795], [2.735, 8.176, 15.796], [-3.491, 6.098, 15.789], [0.241, 8.415, 17.283], [-5.976, 6.317, 17.272], [-3.884, 10.502, 17.269], [-1.819, 4.258, 17.26], [-4.137, 8.01, 18.686], [-2.076, 1.79, 18.759], [1.93, 6.59, 18.702], [-4.308, 4.467, 18.736], [-7.811, 4.664, 18.761], [-1.591, 6.736, 18.73], [-1.422, 10.252, 18.765], [0.658, 4.034, 18.703]]}}, {"contact_face": "(110)", "contact_strains_percent": [6.8, -1.9], "area_angstrom2": 86.3, "formula": "As45Ga20In20Sb39Ti26", "electron_barrier_eV": -0.07, "hole_barrier_eV": 0.59, "interface_energy_J_per_m2": 0.64, "rough_electron_barriers_at_the_semiconductors_upper_and_lower_faces_from_the_field_in_its_middle_eV": [-0.12, -0.01], "k_mesh": [6, 2, 1], "largest_force_eV_per_angstrom": 0.052, "relaxation_settled": true, "thickest_mixed_layer_angstrom": 0.9, "contact_atoms": 65, "contact_atoms_over_3.6_angstrom_from_the_semiconductors": 42, "structure_from_the_learned_potential": {"lattice_angstrom": [[4.154, 4.154, 0.0], [-12.462, 8.308, 0.0], [6.056, -4.172, 41.691]], "species": ["Sb", "Sb", "Sb", "Sb", "Sb", "Sb", "Sb", "Sb", "Sb", "Ti", "Ti", "Ti", "Ti", "Ti", "Ti", "As", "As", "As", "As", "As", "As", "In", "In", "In", "In", "In", "As", "As", "As", "As", "As", "Ga", "Ga", "Ga", "Ga", "Ga", "As", "As", "As", "As", "As", "In", "In", "In", "In", "In", "As", "As", "As", "As", "As", "Ga", "Ga", "Ga", "Ga", "Ga", "As", "As", "As", "As", "As", "In", "In", "In", "In", "In", "As", "As", "As", "As", "As", "Ga", "Ga", "Ga", "Ga", "Ga", "As", "As", "As", "As", "As", "In", "In", "In", "In", "In", "As", "As", "As", "As", "As", "Ga", "Ga", "Ga", "Ga", "Ti", "Ti", "Ga", "As", "As", "As", "As", "Sb", "Sb", "Sb", "Ti", "Ti", "Ti", "Ti", "Ti", "Ti", "Sb", "Sb", "Sb", "Sb", "Sb", "Sb", "Sb", "Sb", "Sb", "Sb", "Sb", "Sb", "Ti", "Ti", "Ti", "Ti", "Ti", "Ti", "Sb", "Sb", "Sb", "Sb", "Sb", "Sb", "Sb", "Sb", "Sb", "Sb", "Sb", "Sb", "Ti", "Ti", "Ti", "Ti", "Ti", "Ti", "Sb", "Sb", "Sb"], "cartesian_positions_angstrom": [[-8.394, 10.984, -16.054], [-7.106, 5.77, -16.072], [-9.581, 7.685, -16.063], [-4.221, 6.245, -15.956], [1.687, 4.719, -15.757], [-1.871, 3.998, -15.732], [-0.809, 6.968, -14.315], [0.563, 1.657, -14.248], [-6.12, 8.646, -14.33], [-3.426, 8.134, -14.044], [-0.078, 4.311, -13.604], [-8.394, 6.814, -13.643], [-2.206, 2.269, -13.485], [3.216, 3.283, -13.513], [-3.355, 5.308, -13.492], [-6.711, 11.119, -12.702], [-9.113, 9.144, -12.638], [-6.029, 5.69, -12.634], [1.726, 4.358, -11.797], [-1.867, 4.19, -11.77], [-3.281, 7.915, -11.652], [-10.171, 10.312, -10.392], [-6.227, 9.812, -10.348], [-6.264, 6.953, -10.264], [-2.041, 2.153, -10.081], [-2.142, 6.219, -10.02], [0.163, 2.038, -8.745], [-8.334, 6.256, -8.753], [-8.225, 10.392, -8.672], [0.008, 6.287, -8.575], [-4.292, 6.196, -8.591], [-8.35, 8.292, -7.323], [-4.196, 4.198, -7.182], [-4.161, 8.344, -7.327], [0.047, -0.022, -7.304], [0.059, 4.127, -7.312], [-10.382, 8.311, -5.912], [-6.28, 4.151, -5.893], [-6.249, 8.314, -5.948], [2.114, 4.161, -5.94], [-2.038, 4.143, -5.941], [-6.231, 10.385, -4.323], [-2.077, 6.231, -4.323], [-6.231, 6.231, -4.323], [-10.385, 10.385, -4.323], [-2.077, 2.077, -4.323], [-8.308, 6.231, -2.726], [0.0, 6.231, -2.726], [-4.154, 6.231, -2.726], [-8.308, 10.385, -2.726], [0.0, 2.077, -2.726], [-8.308, 8.308, -1.363], [-4.154, 4.154, -1.363], [-4.154, 8.308, -1.363], [0.0, 0.0, -1.363], [0.0, 4.154, -1.363], [-10.385, 8.308, 0.0], [-6.231, 4.154, 0.0], [-6.231, 8.308, 0.0], [2.077, 4.154, 0.0], [-2.077, 4.154, 0.0], [-6.231, 10.385, 1.597], [-2.077, 6.231, 1.597], [-6.231, 6.231, 1.597], [-10.385, 10.385, 1.597], [-2.077, 2.077, 1.597], [-8.308, 6.231, 3.195], [0.0, 6.231, 3.195], [-4.154, 6.231, 3.195], [-8.308, 10.385, 3.195], [0.0, 2.077, 3.195], [-8.308, 8.308, 4.557], [-4.154, 4.154, 4.557], [-4.154, 8.308, 4.557], [0.0, 0.0, 4.557], [0.0, 4.154, 4.557], [-10.401, 8.367, 5.914], [-6.239, 4.087, 5.938], [-6.239, 8.288, 5.963], [2.109, 4.176, 5.917], [-2.078, 4.177, 5.964], [-6.276, 10.447, 7.465], [-2.035, 2.078, 7.513], [-10.322, 10.441, 7.51], [-6.136, 6.153, 7.514], [-2.201, 6.219, 7.631], [-8.303, 6.204, 8.936], [0.002, 6.076, 9.027], [0.12, 2.059, 9.203], [-8.312, 10.454, 9.294], [-4.255, 6.03, 9.362], [-7.489, 8.201, 10.365], [-4.063, 3.823, 10.506], [-0.076, 4.168, 10.513], [-12.315, 8.365, 10.765], [-5.138, 9.678, 11.082], [-10.349, 10.344, 11.097], [-4.734, 6.64, 11.81], [1.99, 4.529, 11.837], [-9.61, 7.951, 11.874], [-2.064, 4.038, 11.904], [-7.085, 5.467, 12.069], [-1.005, 7.338, 12.936], [-6.566, 8.779, 13.235], [0.454, 1.741, 13.266], [-2.312, 2.312, 13.882], [-3.753, 8.014, 13.983], [-3.023, 5.221, 13.987], [-8.532, 6.602, 14.066], [-9.29, 9.278, 14.133], [2.521, 3.692, 14.198], [-7.229, 11.358, 14.868], [-0.25, 4.529, 14.809], [-5.743, 5.831, 14.929], [-3.59, 3.458, 16.285], [-2.401, 6.881, 16.324], [-4.992, 9.013, 16.407], [-1.055, 1.34, 16.394], [-7.954, 8.196, 16.45], [1.879, 2.019, 16.456], [-5.761, 5.866, 17.844], [-0.238, 4.492, 17.761], [-7.187, 11.328, 17.856], [-8.557, 6.523, 18.748], [-2.99, 5.178, 18.652], [2.506, 3.746, 18.693], [-3.696, 7.93, 18.764], [-2.311, 2.402, 18.733], [-9.263, 9.271, 18.812], [-6.486, 8.628, 19.697], [-0.911, 7.256, 19.559], [0.437, 1.659, 19.636], [-4.301, 6.25, 21.071], [1.24, 4.814, 21.046], [-9.876, 7.566, 21.132], [-7.258, 5.484, 21.117], [-1.694, 4.141, 21.018], [-8.66, 10.987, 21.112], [-0.911, 7.264, 22.456], [0.447, 1.719, 22.513], [-6.496, 8.578, 22.654], [-3.674, 7.936, 23.393], [-2.296, 2.429, 23.252], [-9.318, 9.24, 23.442], [-3.003, 5.184, 23.402], [2.548, 3.767, 23.491], [-8.57, 6.497, 23.541], [-5.76, 5.863, 24.427], [-0.214, 4.687, 24.33], [-7.215, 11.187, 24.431]]}, "structure_relaxed_in_r2scan": {"lattice_angstrom": [[4.154, 4.154, 0.0], [-12.462, 8.308, 0.0], [6.097, -4.116, 41.727]], "species": ["Sb", "Sb", "Sb", "Sb", "Sb", "Sb", "Sb", "Sb", "Sb", "Ti", "Ti", "Ti", "Ti", "Ti", "Ti", "As", "As", "As", "As", "As", "As", "In", "In", "In", "In", "In", "As", "As", "As", "As", "As", "Ga", "Ga", "Ga", "Ga", "Ga", "As", "As", "As", "As", "As", "In", "In", "In", "In", "In", "As", "As", "As", "As", "As", "Ga", "Ga", "Ga", "Ga", "Ga", "As", "As", "As", "As", "As", "In", "In", "In", "In", "In", "As", "As", "As", "As", "As", "Ga", "Ga", "Ga", "Ga", "Ga", "As", "As", "As", "As", "As", "In", "In", "In", "In", "In", "As", "As", "As", "As", "As", "Ga", "Ga", "Ga", "Ga", "Ti", "Ti", "Ga", "As", "As", "As", "As", "Sb", "Sb", "Sb", "Ti", "Ti", "Ti", "Ti", "Ti", "Ti", "Sb", "Sb", "Sb", "Sb", "Sb", "Sb", "Sb", "Sb", "Sb", "Sb", "Sb", "Sb", "Ti", "Ti", "Ti", "Ti", "Ti", "Ti", "Sb", "Sb", "Sb", "Sb", "Sb", "Sb", "Sb", "Sb", "Sb", "Sb", "Sb", "Sb", "Ti", "Ti", "Ti", "Ti", "Ti", "Ti", "Sb", "Sb", "Sb"], "cartesian_positions_angstrom": [[-8.378, 10.884, -16.09], [-7.102, 5.622, -16.168], [-9.635, 7.587, -16.127], [-4.21, 6.175, -16.018], [1.65, 4.698, -15.804], [-1.815, 3.968, -15.811], [-0.817, 6.955, -14.311], [0.508, 1.604, -14.29], [-6.123, 8.562, -14.431], [-3.469, 8.107, -14.059], [-0.106, 4.273, -13.647], [-8.371, 6.772, -13.734], [-2.218, 2.231, -13.554], [3.216, 3.233, -13.551], [-3.365, 5.26, -13.552], [-6.648, 11.256, -12.568], [-9.112, 9.054, -12.43], [-6.035, 5.725, -12.659], [1.712, 4.328, -11.847], [-1.881, 4.17, -11.811], [-3.208, 7.915, -11.671], [-10.205, 10.354, -10.325], [-6.211, 9.812, -10.296], [-6.256, 6.988, -10.265], [-2.054, 2.132, -10.142], [-2.14, 6.18, -10.035], [0.117, 2.03, -8.721], [-8.304, 6.253, -8.725], [-8.222, 10.405, -8.63], [0.012, 6.274, -8.587], [-4.287, 6.186, -8.591], [-8.344, 8.29, -7.31], [-4.196, 4.186, -7.195], [-4.15, 8.332, -7.323], [0.035, -0.02, -7.28], [0.042, 4.125, -7.314], [-10.383, 8.315, -5.904], [-6.271, 4.148, -5.889], [-6.242, 8.315, -5.936], [2.098, 4.16, -5.935], [-2.049, 4.145, -5.939], [-6.231, 10.385, -4.323], [-2.077, 6.231, -4.323], [-6.231, 6.231, -4.323], [-10.385, 10.385, -4.323], [-2.077, 2.077, -4.323], [-8.308, 6.231, -2.726], [0.0, 6.231, -2.726], [-4.154, 6.231, -2.726], [-8.308, 10.385, -2.726], [0.0, 2.077, -2.726], [-8.308, 8.308, -1.363], [-4.154, 4.154, -1.363], [-4.154, 8.308, -1.363], [0.0, 0.0, -1.363], [0.0, 4.154, -1.363], [-10.385, 8.308, 0.0], [-6.231, 4.154, 0.0], [-6.231, 8.308, 0.0], [2.077, 4.154, 0.0], [-2.077, 4.154, 0.0], [-6.231, 10.385, 1.597], [-2.077, 6.231, 1.597], [-6.231, 6.231, 1.597], [-10.385, 10.385, 1.597], [-2.077, 2.077, 1.597], [-8.308, 6.231, 3.195], [0.0, 6.231, 3.195], [-4.154, 6.231, 3.195], [-8.308, 10.385, 3.195], [0.0, 2.077, 3.195], [-8.308, 8.308, 4.557], [-4.154, 4.154, 4.557], [-4.154, 8.308, 4.557], [0.0, 0.0, 4.557], [0.0, 4.154, 4.557], [-10.398, 8.362, 5.901], [-6.241, 4.103, 5.935], [-6.235, 8.29, 5.969], [2.095, 4.15, 5.877], [-2.095, 4.199, 5.921], [-6.268, 10.455, 7.492], [-2.058, 2.076, 7.428], [-10.322, 10.432, 7.52], [-6.153, 6.156, 7.554], [-2.215, 6.219, 7.625], [-8.306, 6.343, 8.967], [0.006, 6.049, 8.958], [0.035, 2.124, 9.055], [-8.329, 10.563, 9.289], [-4.231, 6.007, 9.372], [-7.432, 8.333, 10.316], [-4.017, 3.766, 10.466], [-0.049, 4.137, 10.459], [-12.356, 8.578, 10.658], [-4.993, 9.543, 11.126], [-10.022, 10.198, 11.416], [-4.598, 6.661, 11.837], [1.997, 4.465, 11.81], [-9.504, 7.82, 11.907], [-2.023, 4.005, 11.877], [-6.922, 5.412, 12.073], [-0.986, 7.295, 12.892], [-6.528, 8.809, 13.199], [0.429, 1.691, 13.236], [-2.265, 2.296, 13.91], [-3.665, 7.991, 14.005], [-2.958, 5.203, 13.978], [-8.42, 6.545, 14.066], [-9.236, 9.254, 14.127], [2.574, 3.658, 14.169], [-7.173, 11.367, 14.841], [-0.214, 4.473, 14.798], [-5.68, 5.834, 14.918], [-3.572, 3.46, 16.293], [-2.335, 6.79, 16.321], [-4.958, 9.012, 16.424], [-0.996, 1.262, 16.396], [-7.876, 8.163, 16.435], [1.912, 2.035, 16.444], [-5.714, 5.841, 17.829], [-0.205, 4.445, 17.737], [-7.124, 11.317, 17.833], [-8.517, 6.505, 18.746], [-2.964, 5.144, 18.661], [2.563, 3.716, 18.703], [-3.658, 7.894, 18.741], [-2.277, 2.364, 18.707], [-9.215, 9.258, 18.776], [-6.433, 8.581, 19.684], [-0.895, 7.206, 19.565], [0.49, 1.646, 19.604], [-4.286, 6.248, 21.054], [1.26, 4.791, 21.02], [-9.84, 7.576, 21.115], [-7.198, 5.426, 21.097], [-1.648, 4.076, 20.99], [-8.577, 10.929, 21.091], [-0.883, 7.248, 22.452], [0.491, 1.67, 22.483], [-6.443, 8.571, 22.629], [-3.647, 7.925, 23.414], [-2.267, 2.392, 23.25], [-9.251, 9.24, 23.424], [-2.971, 5.165, 23.384], [2.585, 3.729, 23.427], [-8.532, 6.491, 23.514], [-5.727, 5.848, 24.43], [-0.183, 4.54, 24.302], [-7.164, 11.241, 24.435]]}}], "notes_on_the_results": {"notes": ["in cell 2 the two interfaces together are rich in the semiconductor's anions, as the search could choose among a face's endings and add atoms; a real contact with fewer to draw on could have another barrier", "at electron barriers under 0.17 eV the Fermi level is inside r²SCAN's own conduction band, whose electrons may hold the barrier up", "the search could add or remove atoms at the chemical potentials given, as if from a reservoir, and the interface energy includes what that gained; had the two crystals been their only source, with pure elements left over or the alloy's proportions shifted, the same cells would give 1.13 J/m², or less if those elements reacted in turn", "along (001) this ordered alloy is a stack of pure planes, and the search tried only three of each face's four endings, so which parent compound's layer meets the contact, and a surplus of up to a plane, may come from that limit or from only a slight preference", "the calculated gap is 0.2 to 0.4 eV narrower than the measured one"]}, "run_times": ["structure search with the learned potential PET-MAD, 5 runs (131 to 175 atoms): 436 to 1,034 s each on 16 vCPUs (AMD EPYC, Intel Xeon).", "r²SCAN relaxation in our DFT code, 2 runs (131 to 150 atoms): 342 to 642 s each on 16 vCPUs (AMD EPYC, Intel Xeon).", "r²SCAN single point in our DFT code (131 atoms): 485 s on 60 vCPUs (AMD EPYC).", "r²SCAN single point in our DFT code (150 atoms): 141 s on 60 vCPUs (AMD EPYC)."]}